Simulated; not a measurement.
{"formula": "LaYF6", "space_group": "P4_2/m", "property": "spin–orbit splittings at the band edges", "method": {"name": "r²SCAN with spin–orbit coupling", "program": "dft", "known_error": "In our tests on 11 semiconductors with no atom heavier than tellurium, r²SCAN's split-off energies were typically 5% under the measured ones (in Carrier and Wei, arXiv:cond-mat/0403409), while its gaps are usually too narrow, and its spin splittings have had only one test against measurement (Sakano et al., arXiv:1205.3005)."}, "notes": ["The bands, and so the gap, were made self-consistent with spin–orbit coupling, with no atom moved.", "The crystal has an inversion, which with time reversal keeps every level twofold, so no band's spins are split.", "The remaining notes are on the crystal's structure and ground state.", "The gap of a halide in r²SCAN is typically 25 to 35% too narrow, by our tests."], "values": {"r²SCAN_gap_without_the_coupling_eV": 7.08, "r²SCAN_gap_with_the_coupling_eV": 7.03, "valence_top_at": "Γ", "conduction_bottom_at": "M", "valence_spin_splitting_meV": 0, "valence_spin_splitting_coefficient_α_eV_Å": 0, "conduction_spin_splitting_meV": 0, "conduction_spin_splitting_coefficient_α_eV_Å": 0}, "structure": {"cell": {"a": 5.408, "c": 7.967}, "sites": [["La", "2a", 0, 0, 0], ["Y", "2f", 0.5, 0.5, 0.25], ["F", "4j", 0.3035, 0.3569, 0], ["F", "8k", 0.1773, 0.2735, 0.3122]], "relaxed_in": "r²SCAN", "starting_structure": "a calculated one from the Alexandria database"}, "ground_state": {"method": "r²SCAN", "program": "dft", "energy_above_hull_meV_per_atom": 92, "magnetic_order": "none"}, "notes_on_the_results": {"notes": ["Without the coupling, neither edge is a threefold level that lies clear of the other bands, so no split-off energy is given."]}, "run_times": {"this_property": ["r²SCAN+SOC single point with band energies (16 atoms, 36 k-points, with a search for the band edges over many further k-points): 10 s on 16 vCPUs (AMD EPYC)."]}}